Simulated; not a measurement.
{"formula": "RbNaSnO3", "space_group": "C2/c", "property": "spin–orbit splittings at the band edges", "method": {"name": "r²SCAN with spin–orbit coupling", "program": "dft", "known_error": "In our tests on 11 semiconductors with no atom heavier than tellurium, r²SCAN's split-off energies were typically 5% under the measured ones (in Carrier and Wei, arXiv:cond-mat/0403409), while its gaps are usually too narrow, and its spin splittings have had only one test against measurement (Sakano et al., arXiv:1205.3005)."}, "notes": ["The bands, and so the gap, were made self-consistent with spin–orbit coupling, with no atom moved.", "The crystal has an inversion, which with time reversal keeps every level twofold, so no band's spins are split.", "Coordinates of k are in the reciprocal axes of the conventional cell.", "The remaining notes are on the crystal's structure and ground state.", "The gap in r²SCAN is typically 20 to 30% too narrow, by our tests."], "values": {"r²SCAN_gap_without_the_coupling_eV": 2.71, "r²SCAN_gap_with_the_coupling_eV": 2.71, "valence_top_at": "near k = (0, 0.33, 0)", "conduction_bottom_at": "Γ", "valence_spin_splitting_meV": 0, "valence_spin_splitting_coefficient_α_eV_Å": 0, "conduction_spin_splitting_meV": 0, "conduction_spin_splitting_coefficient_α_eV_Å": 0}, "structure": {"cell": {"a": 5.954, "b": 11.531, "c": 5.732, "beta": 97.31}, "sites": [["Rb", "4e", 0, 0.2361, 0.25], ["Na", "4e", 0, 0.9215, 0.25], ["Sn", "4e", 0, 0.5571, 0.25], ["O", "4e", 0, 0.7246, 0.25], ["O", "8f", 0.2204, 0.4751, 0.4971]], "relaxed_in": "r²SCAN", "starting_structure": "a calculated one, made by putting other elements into a structure from the Materials Project or the Crystallography Open Database and relaxing it with the learned potential PET-OMat"}, "ground_state": {"method": "r²SCAN", "program": "dft", "energy_above_hull_meV_per_atom": 37, "magnetic_order": "none"}, "notes_on_the_results": {"notes": ["Without the coupling, neither edge is a threefold level that lies clear of the other bands, so no split-off energy is given."]}, "run_times": {"this_property": ["r²SCAN+SOC single point with band energies (12 atoms, 45 k-points, with a search for the band edges over many further k-points): 7 s on 16 vCPUs (AMD EPYC)."]}}